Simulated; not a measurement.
{"film": "amorphous In–Ga oxide (In:Ga = 1:5)", "defect": "an oxygen vacancy", "method": "Plane-wave PAW DFT in VASP 6.6.1, with the potentials In_d, Ga_d_GW, Zn, O and H, at 450 eV, in a periodic amorphous cell of about 72 metal atoms, made self-consistent at the one k-point (¼, ¼, ¼). Each run begins with a rough one in PBEsol, which in a charged cell gives a BRMIX warning, as it starts from neutral atoms. Every run is a single point at a structure that r²SCAN relaxed in our DFT code, in a cell that a learned potential had quenched. A defect's structure is a minimum from a search about one site. It needn't be the lowest there, nor its charge the stable one. The cell has one defect for about 100 O, and a uniform background cancels any charge. Its O are matched to the perfect film's by the least movement, which also names any vacant site, and a distance from the defect is from the nearest of that site and its H. r²SCAN and LAK are meta-GGAs, and HSE06 is a screened hybrid. A hyperfine coupling, as ESR or ENDOR sees it, is between the cell's one unpaired electron and a nucleus, with the atoms at rest, scalar relativity and no spin–orbit coupling. It has an isotropic (Fermi contact) part and a dipolar one, and its principal values include both. The core's polarisation is included for O, and left out for the metals. The nuclear g-factors are 5.586 for ¹H, −0.758 for ¹⁷O, 1.231 for ¹¹⁵In, 1.344 for ⁶⁹Ga and 0.350 for ⁶⁷Zn, from PySCF's table. An atom's spin is that within its own sphere, so the atoms' spins add up to less than one, and H's small sphere holds only about 37% of a neutral H atom's. The spread is the share of the atoms over which the spin lies, by the participation ratio of their spins' sizes. The pattern's standard deviation is that in field of all the ESR lines together, resolved splittings included, from the couplings of all the cell's In, Ga and H, taken as those isotopes, over all directions, at a g of 2 and in a much greater field. It isn't one line's width, and where one nucleus gives most of it, ESR may see separate lines. In, Ga and Zn count as bonded to O within 2.65, 2.35 and 2.5 Å, and to H within 2.45, 2.2 and 2.25, and H to O within 1.3.", "film's_making": "The film is modelled by 8 cubic, periodic and stoichiometric cells of 180 atoms, with no surface and no hydrogen of their own. A learned potential cooled each from a melt, at 10 K/ps from 1,900 to 700 K, at no pressure. r²SCAN relaxed the cells to zero pressure, though a cube keeps a shear stress of about 1 GPa, and aged them: it put a vacancy (neutral, and +2) or a proton at each O, or a hydride beside each metal atom, relaxed, undid that and relaxed again, and kept any form that was over 0.04 eV lower with no O–O or metal–metal bond. A wider search can still find lower ones. A sputtered or ALD film isn't made so, and its structure may differ.", "known_errors": "Such a form is almost never the stable one, and many sites have none. Of about 2,100, 99% lay over the mean of the two neighbouring charges in HSE06, and a neutral H atom by 1.7 to 3.2 eV. In eight small radicals in r²SCAN, each element's largest principal values were on average within 3% of those of PySCF with all electrons. In another, whose spin lies in a p orbital of O, r²SCAN's isotropic part there was 50% too large, and HSE06's 4%. At a Zn with spin in its d shell, the core's term that is left out can exceed the isotropic coupling. In six defects' cells in r²SCAN, four k-points moved the largest isotropic coupling by at most 3%, though in three the gap closed, so a larger cell, which wasn't tried, might not hold the electron so. LAK's and HSE06's values are at r²SCAN's structure, and would differ at their own. No second code has repeated a film.", "lab_check": "Against the largest principal values at ten nuclei, of interstitial Zn in ZnSe, H in CaF₂, muonium in MgO and the radicals ZnH, GaO and InO, HSE06's median miss was 5%, with eight within 30%, which passes our bars of 15% and three quarters. r²SCAN's was 5%, and LAK's 6%. But the only Ga and In among them, in GaO and InO, were 46 and 68% too small in HSE06, 30 and 44% in r²SCAN, and 10 and 12% in LAK. We found no measured coupling of a vacancy, or in a film.", "series": "Hyperfine couplings: oxygen vacancies in amorphous In–Ga oxide (In:Ga = 1:5)", "cell": {"name": "cell 7, site 85", "atoms_with_no_defect": "In12 Ga60 O108", "side_Å": 12.94, "film's_density_g/cm³": 5.5}, "charge": "+1", "metals_about_the_vacant_site_in_the_perfect_film": "InGa2", "atoms_within_4_Å_of_the_defect_or_described_below,_by_their_numbers_in_this_cell,_xyz_in_Å": "the vacant site: 0.00 0.00 0.00; In 2: 0.66 1.31 1.36; Ga 65: -1.96 0.55 0.12; O 162: -1.37 1.58 -1.33; O 140: 2.44 0.77 0.26; O 160: -1.61 -2.31 0.82; O 127: -1.57 2.16 1.23; Ga 38: 0.03 -3.04 0.28; Ga 56: 2.61 0.62 -1.56; O 141: -0.71 -2.73 -1.46; O 103: -2.97 -0.53 -1.03; O 166: 0.79 3.13 0.27; O 75: 1.85 -2.66 0.27; O 115: -0.31 0.51 3.22; O 143: 1.40 1.51 -2.61; Ga 49: -0.37 1.93 -2.85; O 152: -3.10 -0.09 1.59; Ga 13: -2.54 -2.37 -1.03; O 112: 2.73 -1.13 -2.17; Ga 40: -2.16 0.18 3.17; O 157: 0.43 -2.92 2.54; In 1: -1.44 3.57 -0.61; Ga 51: -2.38 3.13 2.62; In 9: 0.10 2.05 4.78", "electrons": "one more than O²⁻, OH⁻, H⁻ and H₂ need", "spin's_spread": {"r²SCAN": 0.046, "LAK": 0.045, "HSE06": 0.04}, "atom_with_the_most_spin_in_its_sphere": {"r²SCAN": "In 2", "LAK": "In 2", "HSE06": "In 2"}, "nuclei,_which_are_any_H_and_the_atoms_with_the_most_spin_or_contact_density": [{"nucleus": "¹¹⁵In of atom 2", "neighbours": "O at 2.13, 2.16, 2.20, 2.25 and 2.39 Å; nearest metal Ga at 3.00 Å", "from_the_defect_Å": 2.0, "in_the_perfect_film": "O at 2.12, 2.12, 2.14, 2.16, 2.18 and 2.57 Å; nearest metal Ga at 2.98 Å", "moved_from_there_Å": 0.19, "spin_in_s,_p_and_d": {"r²SCAN": "0.098 0.052 0.008", "LAK": "0.102 0.057 0.006", "HSE06": "0.114 0.053 0.009"}, "isotropic_coupling_MHz": {"r²SCAN": 3046, "LAK": 2885, "HSE06": 3245}, "principal_values_MHz": {"r²SCAN": [2987, 2992, 3161], "LAK": [2822, 2826, 3008], "HSE06": [3180, 3186, 3369]}}, {"nucleus": "⁶⁹Ga of atom 65", "neighbours": "O at 1.88, 1.88, 1.96 and 2.00 Å; nearest metal In at 3.00 Å", "from_the_defect_Å": 2.04, "in_the_perfect_film": "O at 1.87, 1.88, 1.95, 1.99 and 2.12 Å; nearest metal Ga at 2.87 Å", "moved_from_there_Å": 0.18, "spin_in_s,_p_and_d": {"r²SCAN": "0.052 0.055 0.011", "LAK": "0.051 0.054 0.011", "HSE06": "0.052 0.055 0.012"}, "isotropic_coupling_MHz": {"r²SCAN": 1022, "LAK": 994, "HSE06": 989}, "principal_values_MHz": {"r²SCAN": [983, 984, 1100], "LAK": [951, 952, 1079], "HSE06": [949, 951, 1067]}}, {"nucleus": "¹⁷O of atom 127", "neighbours_(and_how_many_O_each_metal_has)": "Ga at 1.87 Å (4 O), Ga at 2.00 Å (4 O), In at 2.32 Å (6 O), In at 2.39 Å (5 O)", "from_the_defect_Å": 2.94, "in_the_perfect_film": "Ga at 1.89 Å (4 O), Ga at 1.95 Å (5 O), In at 2.31 Å (6 O), In at 2.57 Å (6 O)", "moved_from_there_Å": 0.17, "spin_in_s,_p_and_d": {"r²SCAN": "0.010 0.054 0.000", "LAK": "0.010 0.054 0.000", "HSE06": "0.011 0.054 0.000"}, "isotropic_coupling_MHz": {"r²SCAN": -95, "LAK": -93, "HSE06": -100}, "principal_values_MHz": {"r²SCAN": [-83, -84, -117], "LAK": [-83, -83, -114], "HSE06": [-88, -89, -123]}}, {"nucleus": "¹⁷O of atom 162", "neighbours_(and_how_many_O_each_metal_has)": "Ga at 1.85 Å (4 O), Ga at 1.88 Å (4 O), In at 2.12 Å (6 O)", "from_the_defect_Å": 2.48, "in_the_perfect_film": "Ga at 1.90 Å (4 O), Ga at 1.93 Å (4 O), Ga at 2.12 Å (5 O), In at 2.20 Å (6 O)", "moved_from_there_Å": 0.45, "spin_in_s,_p_and_d": {"r²SCAN": "0.005 0.043 0.000", "LAK": "0.005 0.047 0.000", "HSE06": "0.005 0.040 0.000"}, "isotropic_coupling_MHz": {"r²SCAN": -45.2, "LAK": -47.2, "HSE06": -43.9}, "principal_values_MHz": {"r²SCAN": [-36.4, -36.4, -62.9], "LAK": [-38.2, -38.3, -65.2], "HSE06": [-35.5, -35.6, -60.6]}}, {"nucleus": "⁶⁹Ga of atom 51", "neighbours": "O at 1.83, 1.87, 1.87 and 1.88 Å; nearest metal Ga at 3.01 Å", "from_the_defect_Å": 4.72, "in_the_perfect_film": "O at 1.83, 1.88, 1.88 and 1.89 Å; nearest metal Ga at 2.99 Å", "moved_from_there_Å": 0.11, "spin_in_s,_p_and_d": {"r²SCAN": "0.007 0.006 0.001", "LAK": "0.007 0.006 0.001", "HSE06": "0.007 0.006 0.001"}, "isotropic_coupling_MHz": {"r²SCAN": 146, "LAK": 135, "HSE06": 134}, "principal_values_MHz": {"r²SCAN": [141, 142, 154], "LAK": [130, 131, 143], "HSE06": [129, 130, 142]}}, {"nucleus": "¹¹⁵In of atom 9", "neighbours": "O at 2.04, 2.05, 2.23, 2.28, 2.40 and 2.48 Å; nearest metal Ga at 3.27 Å", "from_the_defect_Å": 5.2, "in_the_perfect_film": "O at 2.04, 2.04, 2.29, 2.31, 2.40 and 2.44 Å; nearest metal Ga at 3.31 Å", "moved_from_there_Å": 0.07, "spin_in_s,_p_and_d": {"r²SCAN": "0.003 0.001 0.001", "LAK": "0.002 0.001 0.001", "HSE06": "0.003 0.001 0.001"}, "isotropic_coupling_MHz": {"r²SCAN": 78.5, "LAK": 63.0, "HSE06": 69.1}, "principal_values_MHz": {"r²SCAN": [76.5, 76.7, 82.2], "LAK": [60.9, 61.2, 66.9], "HSE06": [67.1, 67.4, 72.9]}}], "ESR_pattern's_standard_deviation_mT": {"whole": {"r²SCAN": 315.6, "LAK": 299.0, "HSE06": 335.6}, "without_the_nucleus_that_adds_most": {"r²SCAN": 42.9, "LAK": 41.2, "HSE06": 41.1}}, "run_times": ["r²SCAN single point with spin, and hyperfine couplings, in VASP (179 atoms): 1,506 s on 16 vCPUs (Intel Xeon).", "LAK single point with spin, and hyperfine couplings, in VASP (179 atoms): 1,842 s on 16 vCPUs (Intel Xeon).", "HSE06 single point with spin, and hyperfine couplings, in VASP (179 atoms): 3,138 s on 32 vCPUs (AMD EPYC)."]}